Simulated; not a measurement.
{"formula": "Ba2La3NpN6", "space_group": "C2/m", "property": "plasma frequency and Fermi velocity", "method": {"name": "r²SCAN", "program": "The DFT code and BoltzTraP2 26.3.1", "known_error": "In our tests on 28 metals, its plasma frequencies missed the measured ones by 13% in the median and were mostly too high, most of all in the magnets Fe and FeSn, at 1.7 and 2.6 times the measured."}, "notes": ["BoltzTraP2 interpolated the bands from 705 irreducible k-points. The sums over the Fermi surface are at 300 K, without spin–orbit coupling. The plasma frequency is Drude's, unscreened. All electrons are taken to have one mean free path λ, which isn't calculated. Correlations that make electrons heavier are left out.", "In reality an actinide's 5f bands are much changed by spin–orbit coupling and by correlation, which are left out, so these figures are only a rough guide wherever those bands reach the Fermi level.", "These are the figures of the magnetic order that is given, and can change much with that order.", "The remaining notes are on the crystal's structure and ground state.", "A partly filled 5f shell has several states in r²SCAN, and a calculation can end in one that is up to 0.1 eV per atom above the lowest, with another gap and another ranking of the magnetic orders. In our tests, r²SCAN's volumes for metals with moments on uranium, plutonium or americium ran from 6% too small to 15% too large.", "The ground state's moments on neptunium are the spins alone, without the orbital moments that spin–orbit coupling brings. The real moments on neptunium, and their order, may be quite different, and in many such metals they vanish.", "r²SCAN can give a metal moments that are too large, or that the real one lacks, and can choose the wrong order."], "caution": "The crystal's structure or ground state is in some doubt; see the notes after the results.", "structure": {"cell": {"a": 6.528, "b": 11.711, "c": 6.365, "beta": 110.03}, "sites": [["Ba", "4g", 0, 0.1697, 0], ["La", "2c", 0, 0, 0.5], ["La", "4h", 0, 0.3503, 0.5], ["Np", "2b", 0, 0.5, 0], ["N", "4i", 0.2969, 0, 0.2679], ["N", "8j", 0.2036, 0.3753, 0.2248]], "relaxed_in": "r²SCAN", "starting_structure": "a calculated one from the Alexandria database"}, "values": {"plasma_frequency_eV": 1.63, "rms_fermi_velocity_1e5_m_per_s": 2.18, "resistivity_times_mean_free_path_1e-16_ohm_m2": 45.4, "lowest_plasma_frequency_eV": 1.06, "highest_plasma_frequency_eV": 2.06, "resistivity_times_mean_free_path_along_best_axis_1e-16_ohm_m2": 30.7, "resistivity_times_mean_free_path_along_worst_axis_1e-16_ohm_m2": 84.1, "spin_polarisation_of_current_percent": 18}, "ground_state": {"method": "r²SCAN", "program": "dft", "energy_above_hull_meV_per_atom": 59, "magnetic_order": "ferromagnetic", "kind_of_order_is_decided_in_this_method": false}, "notes_on_the_results": {"notes": ["The plasma frequency is 2.06 eV at 14° from [101], 1.61 at 15° from [10−1] and 1.06 along b, with a root mean square of 1.63.", "The resistivity times λ is 30.7 × 10⁻¹⁶ Ω m² at 6° from [101], 46.1 at 7° from [10−1] and 84.1 along b, with a harmonic mean of 45.4.", "The mean plasma frequency is 1.25 eV for the majority spin and 1.04 eV for the minority spin, which add in squares. In these sums the two spins have 0.33 and 0.08 states per eV and atom, with root-mean-square velocities of 1.86 and 3.19 × 10⁵ m/s. With one relaxation time, the current's spin polarisation is 18%, in favour of the majority spin.", "The remaining notes are on the crystal's structure and ground state.", "The magnetic order is undecided, since the lowest states are too close to rank with confidence.", "The ground state's Fermi level lies about 0.5 eV above a gap of about 0.7 eV, with 1 electron between them for every 12 atoms. DFT can miss strong correlation in the 5f bands of neptunium, so the real states at the Fermi level may be quite different."]}, "run_times": {"this_property": ["r²SCAN single point with band energies, 5 runs (12 atoms, 432 k-points, spin-polarised): from 57 s (bands at 276 k-points) to 3.3 min (bands at 705 k-points) on 16 vCPUs, summing to 11 min.", "BoltzTraP2, band interpolation and Boltzmann transport, 3 runs (12 atoms): from 2 s (5 bands, 104 irreducible k-points) to 4 s (6 bands, 705 irreducible k-points) on 4 vCPUs (Intel Xeon), summing to 9 s.", "Together these used 2.9 vCPU-hours."]}}